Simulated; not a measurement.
{"formula": "LuPO4", "space_group": "I4_1/amd", "property": "infrared spectrum", "method": {"name": "r²SCAN, from the harmonic vibrations at Γ and the Born charges", "program": "dft", "known_error": "In our tests of r²SCAN on 200 measured infrared and Raman lines of 41 crystals, half of the frequencies were within 1.6% and nine in ten within 7%, soft ones worst, but no intensity was compared with a measurement."}, "notes": ["By symmetry, the optical modes are 2A1g + 4B1g + B2g + 5Eg, seen in Raman spectra alone; 3A2u + 4Eu, seen in infrared spectra alone; and A1u + A2g + B1u + 2B2u, seen in neither.", "Only a few kinds of bond are examined in naming a mode's motion, so it may also stretch others.", "The lines are at their harmonic, transverse frequencies. Stability away from Γ wasn't calculated. Intensities are areas, averaged over directions and for a mole of the formula as it's written. A relative one has the largest as 100, and is null where symmetry forbids the line. Brackets give the direction of the field that is absorbed. Only the main shares of the kinetic energy are given.", "The remaining notes are on the crystal's structure and ground state.", "The gap in r²SCAN is typically 20 to 30% too narrow, by our tests."], "values": {"infrared_active_lines": 7, "strongest_line_cm-1": 993, "its_intensity_km_per_mol": 2150, "total_intensity_km_per_mol": 4679, "highest_polar_longitudinal_frequency_cm-1": 1192, "lines": [{"frequency_cm-1": 120, "symmetry": "B1u", "relative_intensity": null, "raman_active": false, "kinetic_energy": "O 100%", "motion": "turns PO₄ groups"}, {"frequency_cm-1": 131, "symmetry": "Eg", "relative_intensity": null, "raman_active": true, "kinetic_energy": "Lu 83%"}, {"frequency_cm-1": 138, "symmetry": "B1g", "relative_intensity": null, "raman_active": true, "kinetic_energy": "Lu 96%"}, {"frequency_cm-1": 184, "symmetry": "Eg", "relative_intensity": null, "raman_active": true, "kinetic_energy": "O 81%", "motion": "turns PO₄ groups"}, {"frequency_cm-1": 200, "symmetry": "Eu (⊥ c)", "relative_intensity": 20, "raman_active": false, "kinetic_energy": "O 49%, Lu 34%, P 17%", "motion": "shifts PO₄ groups"}, {"frequency_cm-1": 242, "symmetry": "A2g", "relative_intensity": null, "raman_active": false, "kinetic_energy": "O 100%", "motion": "turns PO₄ groups"}, {"frequency_cm-1": 261, "symmetry": "A2u (∥ c)", "relative_intensity": 21, "raman_active": false, "kinetic_energy": "O 55%, Lu 34%", "motion": "shifts PO₄ groups"}, {"frequency_cm-1": 301, "symmetry": "Eg", "relative_intensity": null, "raman_active": true, "kinetic_energy": "O 71%, P 25%", "motion": "shifts PO₄ groups"}, {"frequency_cm-1": 316, "symmetry": "B1g", "relative_intensity": null, "raman_active": true, "kinetic_energy": "O 67%, P 29%", "motion": "shifts PO₄ groups"}, {"frequency_cm-1": 326, "symmetry": "B2g", "relative_intensity": null, "raman_active": true, "kinetic_energy": "O 100%", "motion": "bends PO₄ groups"}, {"frequency_cm-1": 342, "symmetry": "Eu (⊥ c)", "relative_intensity": 3, "raman_active": false, "kinetic_energy": "O 97%", "motion": "turns PO₄ groups"}, {"frequency_cm-1": 419, "symmetry": "A1u", "relative_intensity": null, "raman_active": false, "kinetic_energy": "O 100%", "motion": "bends PO₄ groups"}, {"frequency_cm-1": 482, "symmetry": "A1g", "relative_intensity": null, "raman_active": true, "kinetic_energy": "O 100%", "motion": "bends PO₄ groups"}, {"frequency_cm-1": 511, "symmetry": "Eu (⊥ c)", "relative_intensity": 8, "raman_active": false, "kinetic_energy": "O 71%, P 29%", "motion": "bends PO₄ groups"}, {"frequency_cm-1": 558, "symmetry": "B2u", "relative_intensity": null, "raman_active": false, "kinetic_energy": "O 100%", "motion": "bends PO₄ groups"}, {"frequency_cm-1": 574, "symmetry": "Eg", "relative_intensity": null, "raman_active": true, "kinetic_energy": "O 78%, P 21%", "motion": "bends PO₄ groups"}, {"frequency_cm-1": 629, "symmetry": "A2u (∥ c)", "relative_intensity": 11, "raman_active": false, "kinetic_energy": "O 65%, P 34%", "motion": "bends PO₄ groups"}, {"frequency_cm-1": 656, "symmetry": "B1g", "relative_intensity": null, "raman_active": true, "kinetic_energy": "O 70%, P 30%", "motion": "bends PO₄ groups"}, {"frequency_cm-1": 988, "symmetry": "B2u", "relative_intensity": null, "raman_active": false, "kinetic_energy": "O 100%", "motion": "stretches P–O symmetrically"}, {"frequency_cm-1": 993, "symmetry": "Eu (⊥ c)", "relative_intensity": 100, "raman_active": false, "kinetic_energy": "O 59%, P 41%", "motion": "stretches P–O antisymmetrically"}, {"frequency_cm-1": 1004, "symmetry": "A1g", "relative_intensity": null, "raman_active": true, "kinetic_energy": "O 100%", "motion": "stretches P–O symmetrically"}, {"frequency_cm-1": 1025, "symmetry": "Eg", "relative_intensity": null, "raman_active": true, "kinetic_energy": "O 60%, P 40%", "motion": "stretches P–O antisymmetrically"}, {"frequency_cm-1": 1065, "symmetry": "A2u (∥ c)", "relative_intensity": 54, "raman_active": false, "kinetic_energy": "O 56%, P 44%", "motion": "stretches P–O antisymmetrically"}, {"frequency_cm-1": 1067, "symmetry": "B1g", "relative_intensity": null, "raman_active": true, "kinetic_energy": "O 61%, P 39%", "motion": "stretches P–O antisymmetrically"}]}, "structure": {"origin_choice": 2, "cell": {"a": 6.796, "c": 5.955}, "sites": [["Lu", "4a", 0, 0.75, 0.125], ["P", "4b", 0, 0.25, 0.375], ["O", "16h", 0, 0.0733, 0.213]], "relaxed_in": "r²SCAN", "starting_structure": "a measured one from the Crystallography Open Database"}, "measured": ["The measured highest Raman-active phonon that isn't an LO mode is 1069 cm⁻¹, at room temperature, by polarised Raman scattering, on a single crystal (Sanson et al., Journal of Raman Spectroscopy, 2013).", "A measured frequency includes anharmonicity, which a harmonic one leaves out, and a mode that the measurement doesn't see can lie higher."], "ground_state": {"method": "r²SCAN", "program": "dft", "energy_above_hull_meV_per_atom": 0, "magnetic_order": "none"}, "notes_on_the_results": {"notes": ["The Born charges, as means over directions and each element's atoms, are 3.88 for Lu, 3.75 for P and −1.91 for O. A line's dipole needn't follow from the mean Born charges, since their principal values run from −2.89 to −1.05 for O."]}, "run_times": {"this_property": ["r²SCAN DFPT Γ-point phonons, permittivity and Born charges with their ground state (12 atoms, 4×4×4 k-mesh, further k-points of its own for the field's response): 13 s on 16 vCPUs (AMD EPYC)."]}}